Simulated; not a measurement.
{"formula": "C10H10N4NiS4", "space_group": "C2/c", "property": "band gap", "method": {"name": "HSE06, without phonons or spin–orbit coupling, but for the values that name the coupling", "program": "dft", "known_error": ""}, "notes": ["Coordinates of k are in the reciprocal axes of the conventional cell."], "values": {"band_gap_eV": 1.76, "gap_type": "direct", "valence_top_at": "zone-boundary point k = (1, 0, 0)", "conduction_bottom_at": "zone-boundary point k = (1, 0, 0)", "least_direct_gap_eV": 1.76, "band_gap_with_spin_orbit_eV": 1.75}, "structure": {"cell": {"a": 15.17, "b": 13.495, "c": 7.185, "beta": 104.61}, "sites": [["Ni", "4e", 0, 0.1739, 0.25], ["C", "8f", 0.0468, 0.3935, 0.2809], ["C", "8f", 0.0491, 0.0478, 0.7587], ["C", "8f", 0.0505, 0.2263, 0.7939], ["C", "8f", 0.0981, 0.4817, 0.3063], ["C", "8f", 0.1917, 0.1341, 0.7934], ["N", "8f", 0.0935, 0.1326, 0.7656], ["N", "8f", 0.1418, 0.4467, 0.824], ["H", "8f", 0.0663, 0.2405, 0.949], ["H", "8f", 0.0819, 0.2848, 0.7281], ["H", "8f", 0.2123, 0.2096, 0.7731], ["H", "8f", 0.2108, 0.0856, 0.6884], ["H", "8f", 0.2261, 0.108, 0.9378], ["S", "8f", 0.1037, 0.0629, 0.2736], ["S", "8f", 0.1052, 0.2823, 0.3253]], "relaxed_in": "r²SCAN+rVV10", "starting_structure": "a measured one from the Crystallography Open Database"}, "ground_state": {"method": "r²SCAN+rVV10", "program": "dft", "energy_above_hull_meV_per_atom": 249, "band_gap_eV": 1.14, "magnetic_order": "none"}, "notes_on_the_results": {"notes": ["The conduction bands are as low at the zone-boundary point k = (1, 0, −0.5), to within 0.01 eV.", "The gap with spin–orbit coupling is HSE06's, less the 0.01 eV that the coupling takes from the gap in r²SCAN on this structure.", "The remaining notes are on the crystal's structure and ground state.", "Its volume ends 5% smaller than in the measured structure from which it began. The calculation leaves out thermal and zero-point expansion."]}, "run_times": {"this_property": ["HSE06 single point with band energies (58 atoms, 18 k-points, bands at 6 k-points): 65 s on 32 vCPUs (Intel Xeon).", "r²SCAN single point, 2 runs (58 atoms): 9 s (18 k-points) and 40 s (60 k-points) on 16 vCPUs (Intel Xeon).", "r²SCAN single point with band energies, 2 runs (58 atoms, 18 k-points): 25 s (bands at 62 k-points) and 32 s (bands at 45 k-points) on 16 vCPUs (Intel Xeon).", "r²SCAN+SOC single point with band energies (58 atoms, 18 k-points, with a search for the band edges over many further k-points): 99 s on 16 vCPUs (AMD EPYC).", "Together these used 89 vCPU-minutes.", "Of these, the runs added for a study of the band edges with spin–orbit coupling (methods run: r²SCAN, r²SCAN+SOC) used 55 vCPU-minutes.", "A calculation may also rest on runs that weren't added for it."]}}